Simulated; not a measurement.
{"property": "capture of carriers at a defect's level", "host": "monoclinic ZrO₂", "formula": "ZrO2", "space_group": "P2_1/c", "defect": "S on a site of O", "symbol": "S_O", "level": "(+3/+2)", "lies_on": "site 2 of O's 2 kinds (3 Zr at a mean 2.09 Å in the crystal)", "series": ["Capture at the levels of S_O in monoclinic ZrO₂", "Capture at the (+3/+2) level of S_O in monoclinic ZrO₂, alone and with a neighbouring defect", "Capture at the (+3/+2) level of defects on a site of O in monoclinic ZrO₂", "Capture at the (+3/+2) level of S on an anion's site, in several hosts"], "method": "Every value is calculated by DFT, and not measured, in our plane-wave PAW DFT code. Each is under its method's name: the screened hybrid HSE06; DD-r²SCAN, which is r²SCAN with a share of 1/ε∞ = 0.206 of unscreened exact exchange; the middle-range hybrid HISS; or plain r²SCAN, whose gap is too narrow. The cell has 144 sites, on r²SCAN's lattice, with one mean-value k-point and smooth cutoffs centred on 510 eV (HSE06 and HISS) and 540 eV (DD-r²SCAN and r²SCAN). Each charge's start came from a search of many sites, shapes and spins in r²SCAN and HSE06. HSE06 relaxed those starts. To find two states that a downhill path joins, one charge's structure is then given the other charge and relaxed. Each method relaxed both states at those spins, and followed each along the line through the minima, with closed shells kept unpolarised. Lower electronic states were searched for at both minima's structures, and not at the other points. The points take a looser SCF tolerance than the default, which moved a test's energy by under 0.2 meV. Where the carrier leaves its orbital on the defect, the difference of the two curves is extended as a straight line. Levels have Kumagai and Oba's correction (Phys. Rev. B 89, 195205), and count from that method's own band edges. The ions beyond the cell are added, as a second vibration that a point charge displaces, to the relaxation energies, Huang–Rhys factors, light, barriers and cross-sections. Cross-sections follow Alkauskas, Yan and Van de Walle (Phys. Rev. B 90, 075202), on each method's anharmonic curves. All take HSE06's electron–phonon coupling with the bands within 26 meV of the edge, uncorrected for the cell's charge, and a point charge's Sommerfeld factor at HSE06's harmonic mean mass. That analysis is by our own code. There is no spin–orbit coupling, dispersion term, vibrational entropy or narrowing of the gap by vibrations.", "lab_check": {"result": "This kind missed most of the marks that were set before it was compared with measurements. Only its levels passed. The figures are HSE06's, mostly for Si, Ge and GaN, and no gate oxide or silicon nitride was checked.", "levels": "Passed in HSE06 and DD-r²SCAN, and missed in the other two. 55 of 57 were found, and missed by 0.13 eV on average (10% of the gap), and by up to 0.67. DD-r²SCAN's missed by 0.13, HISS's by 0.18 and r²SCAN's by 0.28. Differences within a host missed by 0.14 eV, which is 90% of their mean size, though those over 0.2 eV had the right sign in 93% of pairs. The only three in oxides (Ga₂O₃ and ZnO) were all about 0.4 eV too shallow (34 to 71% of their depth). HSE06's gaps of GaN and AlN are 8% too narrow, and the other hybrids' 5 to 16% too wide. Oxides' gaps may be further off.", "relaxation_energies": "Missed. 20 were too large by 0.17 eV on average (53% of the measured mean), as an offset and not a factor, and the other hybrids' were larger still. In GaN about 0.07 eV of that comes from how the measured ones are defined. Changes within a host were good to 28%, and those over 0.1 eV had the right sign in 96% of pairs. Ten phonon energies were 37% too low, largely as they leave out the ions beyond the cell.", "light": "Missed. All 16 energies were too low, by 0.45 eV on average (17%; DD-r²SCAN's missed by 12% and HISS's by 11%) and by up to 1.3 in ZnO, though changes over 0.2 eV within a host all had the right sign. Ten widths in GaN were within 11% on average, but their order was unreliable.", "cross_sections": "Missed badly. 30 of 44 got a value. The 16 that release under three times their relaxation energy were off by a median factor of 10, and by up to 10⁵. The other 14 were off by a median factor of about 6,000, and by up to 10¹⁰ or more, nearly all too low, as were all 7 at attractive centres.", "barriers": "Missed. The cross-sections' own had a value for only 11, which missed by 0.02 eV on average, or as much as their size. Of the 16 classical barriers on the curves, 8 were under 0.1 eV, and the rest were 0.12 to 2.3 eV. So a high barrier or a small cross-section here doesn't show that the real capture is slow."}, "known_error": "A random sample, of 69 levels of 25 defects, was repeated in HSE06 in a cell about twice as large, at one k-point. In gaps over 2 eV the levels moved by 0.3% of the gap on average, the relaxation energies by 1.5% of their mean and the barriers by 5% of theirs. In narrower gaps those were 1.3%, 7% and 27%, the last mostly in a few cases. Cross-sections typically moved under twofold, but at worst by over 10⁵ (in Ge). By the later, fuller set of those repeats, about one in nine distances between the minima, and one in seven Huang–Rhys factors, moved by 10% or more. Searching 26 crossings in all coordinates changed their barriers by about 20% of their mean, and lowered 5 by over 0.1 eV. In a small cell, VASP's HSE06 repeated 172 sums of the two relaxation energies to 0.3% of their mean in the wider gaps, and to 0.5% in the narrower. In one more it ended in another electronic state, and was 55% higher. A barrier that rests on an extended curve is rough. Searching 47 defects again, with three times the random moves, found a state that was over 0.1 eV lower at 5 of their 154 stable charges (3%), all in oxides.", "definitions": "Q is the mass-weighted distance along the straight line from the higher charge's minimum (x = 0) to the lower's (x = 1). A charge's relaxation energy is its energy at the other's structure above its own minimum. Its phonon energy is from the cell's curvature along Q about that minimum, and its Huang–Rhys factor counts the phonons in its relaxation. A barrier on the curves is the least classical energy at which the two states meet, with the carrier at its band's edge. Tunnelling or a crossing off the line can make a real activation energy far lower, and a repulsive centre's field adds to it. Marcus's is (released − λ)²/4λ, for the mean relaxation energy λ, where the two are within twofold. A capture is inverted if it releases more than the final charge's relaxation energy. Light's energies are vertical ones, between the level and that band's edge. They're given where they lie in the gap and both charges keep the carrier on the defect, and don't show that it glows. A width is at half height, for a Gaussian. It takes one vibration along the line for all those in the cell, and so is narrower than they would give wherever soft and stiff ones both take part. A cross-section is for direct capture by many phonons alone, into one final structure, and is the coefficient over √(3kT/m), with the density-of-states mass. It leaves out capture through excited or hydrogen-like states, other vibrations, Auger capture and light, so a real one can be far larger. The carrier is taken to be in its band, though many oxides trap holes by themselves. A host's atom between the sites, with an empty site beside it, has sometimes just swung aside by about 1 Å, with its bonds whole. A small v is a vacancy.", "notes_with_values_in_HSE06_unless_they_name_another_method": ["In this host HSE06 traps a hole with no defect, about 0.18 eV from its band's edge. So a defect binds one only by as much as its level is deeper than that.", "Some of these results are doubtful; see the notes after them."], "band_gap_eV": {"HSE06": 5.29, "DD-r²SCAN": 6.01, "HISS": 6.14, "r²SCAN": 4.15}, "level_above_valence_band_eV": {"HSE06": 1.07, "DD-r²SCAN": 1.41, "HISS": 1.48, "r²SCAN": 0.45}, "distance_between_the_minima_u½Å": {"HSE06": 2.38, "DD-r²SCAN": 2.38, "HISS": 2.38, "r²SCAN": 2.26}, "longest_move_of_an_atom_Å": {"HSE06": 0.23, "DD-r²SCAN": 0.23, "HISS": 0.21, "r²SCAN": 0.23}, "part_of_each_relaxation_energy_from_ions_beyond_the_cell_eV": 0.27, "states": [{"charge": 3, "net_spin_μB": 1, "structure_in_HSE06": "One S lies between the sites, with 1 O at 1.63 Å and 4 Zr at 2.52 to 3.09 Å. A 3-fold site of O is empty, 1.60 Å from the S.", "relaxation_energy_eV": {"HSE06": 1.0, "DD-r²SCAN": 1.03, "HISS": 1.11, "r²SCAN": 0.85}, "phonon_energy_meV": {"HSE06": 34, "DD-r²SCAN": 35, "HISS": 36, "r²SCAN": 33}, "Huang_Rhys_factor": {"HSE06": 24.0, "DD-r²SCAN": 25.0, "HISS": 27.0, "r²SCAN": 21.0}}, {"charge": 2, "net_spin_μB": 0, "structure_in_HSE06": "One S lies between the sites, with 1 O at 1.68 Å and 4 Zr at 2.45 to 3.02 Å. A 3-fold site of O is empty, 1.42 Å from the S.", "relaxation_energy_eV": {"HSE06": 1.11, "DD-r²SCAN": 1.14, "HISS": 1.2, "r²SCAN": 1.0}, "phonon_energy_meV": {"HSE06": 35, "DD-r²SCAN": 36, "HISS": 37, "r²SCAN": 34}, "Huang_Rhys_factor": {"HSE06": 27.0, "DD-r²SCAN": 28.0, "HISS": 28.0, "r²SCAN": 24.0}}], "electron_capture": {"reaction": "S_O(+3) + e⁻ → S_O(+2)", "centre": "attractive", "energy_released_eV": {"HSE06": 4.22, "DD-r²SCAN": 4.6, "HISS": 4.65, "r²SCAN": 3.7}, "barrier_on_the_curves_eV": {"DD-r²SCAN": "over 2.5", "HISS": "over 2.5"}, "Marcus's_barrier_eV": {"HSE06": 2.38, "DD-r²SCAN": "over 2.5", "HISS": "over 2.5", "r²SCAN": 2.09}, "emitted_light_eV": {"HSE06": 3.11, "DD-r²SCAN": 3.46, "HISS": 3.46, "r²SCAN": 2.7}, "its_width_at_0_K_eV": {"HSE06": 0.55, "DD-r²SCAN": 0.56, "HISS": 0.57, "r²SCAN": 0.53}, "absorbed_light_that_frees_the_carrier_eV": {"HSE06": 5.21, "DD-r²SCAN": 5.63, "HISS": 5.77}, "doubts_on_the_cross_section": "In HSE06 the capture releases over three times its relaxation energy, where one vibration gives far too little, and other routes usually take over. An attractive centre often captures much faster through its hydrogen-like states.", "direct_multiphonon_cross_section_at_300_K_cm²": {"HSE06": "under 1e-24", "DD-r²SCAN": "under 1e-24", "HISS": "under 1e-24", "r²SCAN": "under 1e-24"}, "in_HSE06": {"coupling_eV_per_u½Å": 0.031, "coupling_taken_at": "S_O(+2)", "Sommerfeld_factor_at_300_K": 29.0}}, "hole_capture": {"reaction": "S_O(+2) + h⁺ → S_O(+3)", "centre": "repulsive", "energy_released_eV": {"HSE06": 1.07, "DD-r²SCAN": 1.41, "HISS": 1.48, "r²SCAN": 0.45}, "barrier_on_the_curves_eV": {"HSE06": 0.0, "DD-r²SCAN": 0.04, "HISS": 0.03, "r²SCAN": 0.05}, "Marcus's_barrier_eV": {"HSE06": 0.0, "DD-r²SCAN": 0.02, "HISS": 0.02, "r²SCAN": 0.06}, "emitted_light_eV": {"HSE06": 0.08, "DD-r²SCAN": 0.38, "HISS": 0.37}, "absorbed_light_that_frees_the_carrier_eV": {"HSE06": 2.18, "DD-r²SCAN": 2.55, "HISS": 2.68, "r²SCAN": 1.45}, "doubts_on_the_cross_section": "A point charge overstates the repulsion of so heavy or weakly screened a carrier.", "direct_multiphonon_cross_section_at_300_K_cm²": {"HSE06": 2e-19, "DD-r²SCAN": 7.8e-20, "HISS": 8.8e-20, "r²SCAN": 2.7e-20}, "its_range_among_the_hybrids_in_decades": 0.4, "in_HSE06": {"coupling_eV_per_u½Å": 0.017, "coupling_taken_at": "S_O(+3)", "Sommerfeld_factor_at_300_K": 2.9e-05, "coefficient_at_300_K_cm³_per_s": 1.3e-12, "cross_section_cm²": {"150 K": 9.2e-21, "450 K": 7.9e-19}, "its_activation_energy_near_300_K_eV": 0.1}}, "agreement_between_methods": {"the_level_lies": {"in the gap's lower half": "HSE06, DD-r²SCAN, HISS and r²SCAN"}, "the_lower_barrier_on_the_curves_is": {"the hole's": "HSE06, DD-r²SCAN, HISS and r²SCAN"}, "the_electron's_capture_is": {"inverted": "HSE06, DD-r²SCAN, HISS and r²SCAN"}, "the_hole's_capture_is": {"inverted": "HSE06, DD-r²SCAN and HISS", "not inverted": "r²SCAN"}, "range_of_λ_among_the_hybrids_as_percent_of_its_mean": 9}, "atoms_in_HSE06": {"orbital_that_takes_the_carrier": "By Löwdin's projections at x = 0.5 and one k-point, which can make like atoms differ, it has 48% on S1 (mostly p), 10% on O2 (mostly p), 9% on O1 (mostly p) and 7% on O6 (mostly p), and 2% on the half of the atoms that is furthest from the defect.", "bonds_and_near_distances_that_change_most_Å_from_+3_to_+2": ["Zr1–S1 2.985 → 2.761", "Zr6–O1 2.378 → 2.261", "O2–Zr7 2.270 → 2.155", "Zr5–S1 3.155 → 3.255", "O9–Zr8 2.313 → 2.236", "Zr3–S1 2.522 → 2.446"], "columns": "atom | place at x = 0, in Å from the defect's middle | move to x = 1, in Å | moments at x = 0 and 1, in μB | Bader charges likewise", "nearest_atoms": ["S1 | -0.32 -0.70 0.20 | 0.00 0.17 -0.10 | 0.48 0.00 | 0.42 -0.05", "O1 | -0.17 -1.79 -1.00 | -0.07 0.08 -0.09 | 0.10 0.00 | -1.29 -1.27", "O2 | -0.12 -0.11 2.33 | -0.04 0.12 0.19 | 0.12 0.00 | -1.26 -1.32", "Zr1 | -1.60 1.89 -0.51 | 0.03 -0.05 -0.01 | 0.04 0.00 | 2.67 2.66", "Zr2 | 1.17 1.48 1.81 | -0.01 -0.03 0.02 | 0.01 0.00 | 2.71 2.70", "Zr3 | 1.88 -0.87 -1.03 | -0.04 -0.01 0.03 | 0.02 0.00 | 2.63 2.61", "O3 | 2.54 0.30 0.65 | 0.01 -0.01 0.03 | 0.00 0.00 | -1.40 -1.40", "O4 | -0.60 2.37 1.28 | 0.01 0.01 0.00 | 0.01 0.00 | -1.35 -1.35", "O5 | 0.73 -0.04 -2.59 | 0.02 -0.02 -0.07 | 0.01 0.00 | -1.35 -1.35", "O6 | -0.70 -2.86 1.48 | -0.02 -0.03 0.01 | 0.09 0.00 | -1.29 -1.33", "O7 | -2.65 0.31 0.78 | -0.04 -0.02 0.01 | 0.01 0.00 | -1.37 -1.37", "O8 | -0.20 3.17 -1.25 | 0.01 -0.01 -0.01 | 0.00 0.00 | -1.34 -1.34", "O9 | -2.08 0.32 -1.84 | -0.06 0.01 -0.06 | 0.02 0.00 | -1.38 -1.38", "Zr5 | -1.50 -3.56 -0.41 | 0.01 0.04 -0.01 | 0.01 0.00 | 2.74 2.74", "Zr6 | -0.99 -1.20 -3.15 | 0.00 0.00 -0.01 | 0.01 0.00 | 2.74 2.73", "Zr7 | 0.65 -0.83 4.34 | -0.01 0.04 0.01 | 0.00 0.00 | 2.74 2.74", "Zr8 | -3.25 1.36 -3.54 | 0.00 -0.01 0.00 | 0.00 0.00 | 2.74 2.74"]}, "curves_in_HSE06": {"columns": "x | Q in u½Å | the cell's energy in eV above its own minimum, of S_O(+3) | of S_O(+2). Brackets mark a point that the curve leaves out, as one charge's electrons are changing their state there or before it, and a dash one that wasn't obtained.", "points": ["-1.73 | -4.12 | 2.608 | 6.265", "-1.29 | -3.07 | 1.410 | 4.446", "-0.86 | -2.05 | 0.610 | 2.933", "-0.43 | -1.02 | 0.148 | 1.722", "0.00 | 0.00 | 0.000 | 0.838", "0.25 | 0.59 | 0.048 | 0.470", "0.50 | 1.19 | 0.189 | 0.208", "0.75 | 1.78 | 0.417 | 0.052", "1.00 | 2.38 | 0.727 | 0.000", "1.41 | 3.35 | 1.390 | 0.140", "1.85 | 4.40 | (1.962) | 0.602", "2.29 | 5.45 | – | 1.407", "2.75 | 6.53 | – | 2.613"]}, "host_crystal": {"primitive_cell_Å": ["5.1534 0.0000 -0.0098", "0.0000 5.2249 0.0000", "-0.8617 0.0000 5.2606"], "supercell_matrix": [[-1, -2, -1], [1, -2, 1], [-2, 1, 1]], "nearest_image_Å": 12.5, "means_over_directions_in_r²SCAN": {"optical_permittivity": 4.86, "static_permittivity": 20.1, "mean_longitudinal_optical_phonon_meV": 87}, "masses_of_one_band_and_valley_in_HSE06": {"electron": {"density_of_states": 3.1, "harmonic_mean": 1.4}, "hole": {"density_of_states": 3.3, "harmonic_mean": 2.6}}}, "notes_on_the_results": {"notes_with_values_in_HSE06_unless_they_name_another_method": ["In S_O(+3), S has left its site.", "S_O(+3) is never the lowest charge (a negative U), by at least 0.78 eV: +6 and +2 are equal at 1.83 eV from the valence band's edge.", "This S_O(+2) lies 0.03 eV above the lowest that was found at that charge. The level between the two charges' lowest states is at 1.04 eV from the valence band's edge.", "In S_O(+2), S has left its site."]}, "run_times": ["HSE06 relaxation and search for lower electronic states in our DFT code, 3 runs (144 atoms): 23 to 28 s each on one H200.", "HSE06 in our DFT code: both charges' relaxations, the points of both curves, and the searches for lower electronic states (144 atoms): 141 s on one H200.", "HSE06 relaxation of the perfect supercell, and band edges in the primitive cell, in our DFT code (144 atoms): 16 s on one H200.", "HSE06 electron–phonon couplings with the band edges in our DFT code (144 atoms): 120 s on one H200.", "DD-r²SCAN in our DFT code: both charges' relaxations, the points of both curves, and the searches for lower electronic states (144 atoms): 189 s on one H200.", "DD-r²SCAN relaxation of the perfect supercell, and band edges in the primitive cell, in our DFT code (144 atoms): 24 s on one H200.", "HISS in our DFT code: both charges' relaxations, the points of both curves, and the searches for lower electronic states (144 atoms): 234 s on one H200.", "HISS relaxation of the perfect supercell, and band edges in the primitive cell, in our DFT code (144 atoms): 33 s on one H200.", "r²SCAN in our DFT code: both charges' relaxations, the points of both curves, and the searches for lower electronic states (144 atoms): 495 s on 32 vCPUs (AMD EPYC).", "r²SCAN relaxation of the perfect supercell, and band edges in the primitive cell, in our DFT code (144 atoms): 12 s on 32 vCPUs (AMD EPYC)."]}